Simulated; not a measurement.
{"formula": "Ba2ZnSbO6", "space_group": "R-3m", "property": "orbital make-up of the electronic states", "method": {"name": "r²SCAN, with Löwdin's projections of the states", "program": "our DFT code", "known_error": "In our tests on 61 crystals, our DFT code and VASP agreed within 0.05 eV on a centre and 1 point on a share nine times in ten, but another choice of orbitals often changes a share by 10 to 60% of itself, and typically moves a centre by 0.1 eV, or by 0.3 for an early metal's d and 0.7 for a metal's p."}, "notes": ["Our DFT code projects the states on free atoms' orbitals, made orthogonal by Löwdin's method, and our own script averages over energy, so counts and shares are approximate.", "A shell's centre is the mean energy of the middle 80% of its filled states, over all its element's atoms, and its marks are the means around their 10% and 90% points. Its count includes its share of the bonds, so a formally empty shell has one too.", "What a shell has below the lowest energy that is counted, as in the 2s bands of N, O and F, is left out, so its count can be short.", "In our tests against measurement (in arXiv:1505.05245 and arXiv:2007.11150), r²SCAN put the d states of Zn and Cd 1.6 to 3.2 eV too high.", "Energies are from the valence-band top, and states are counted down to −12 eV, or −17 for Ba 5p, Zn 3d and Sb 5s. A shell may have gaps between its marks, so its centre is a mean and needn't be a level. Weight in a distant band can pull a mark far out, and the centre too.", "The shares of the highest filled and the lowest empty state are means over any states that are degenerate with them. Those within 0.3 eV can differ, since a flatter band nearby can outweigh that state.", "The rest of the states lies in shells that aren't named, such as most elements' outer s, or in no orbital, as between the atoms. Most metals' empty p shells aren't projected on, so their neighbours' counts and shares take in part of that weight.", "The empty d shell of Ba is projected on for the shares, and not for the counts.", "The d shell of Ba is wide enough to take in part of the neighbours' states, so its weight in the filled states can be too high.", "These states are calculated without spin–orbit coupling, which would split Ba 5p and Sb 5p.", "The remaining notes are on the crystal's structure and ground state.", "By the formula's charges, its anions' p bands have holes, which r²SCAN tends to spread too far. A real crystal would probably trap those, on single anions or between two, and so have a wider gap.", "r²SCAN can choose the wrong magnetic order, or give one to a crystal that really has none."], "caution": "The crystal's structure or ground state is in some doubt; see the notes after the results.", "structure": {"cell": {"a": 5.829, "c": 29.411}, "sites": [["Ba", "6c", 0, 0, 0.1258], ["Ba", "6c", 0, 0, 0.291], ["Zn", "3a", 0, 0, 0], ["Zn", "3b", 0, 0, 0.5], ["Sb", "6c", 0, 0, 0.4091], ["O", "18h", 0.1509, 0.8491, 0.4558], ["O", "18h", 0.1645, 0.8355, 0.6249]], "relaxed_in": "r²SCAN", "starting_structure": "a calculated one from the Alexandria database"}, "values": {"filled_shells": {"Ba 5p": {"electrons_per_atom": 5.9, "centre_eV": -10.52, "lower_mark_eV": -10.8, "upper_mark_eV": -9.9}, "Zn 3d": {"electrons_per_atom": 9.8, "centre_eV": -4.95, "lower_mark_eV": -6.5, "upper_mark_eV": -2.4}, "Sb 5s": {"electrons_per_atom": 0.7, "centre_eV": -7.43, "lower_mark_eV": -7.9, "upper_mark_eV": -5.4}, "Sb 5p": {"electrons_per_atom": 1.1, "centre_eV": -4.0, "lower_mark_eV": -5.7, "upper_mark_eV": -2.2}, "O 2p": {"electrons_per_atom": 5.2, "centre_eV": -1.81, "lower_mark_eV": -5.0, "upper_mark_eV": -0.4}}, "shares_within_0.3_eV_of_the_valence_band_top_percent": {"O 2p": 92, "Zn 3d": 4, "Ba 5d": 1, "the rest": 2}, "shares_within_0.3_eV_of_the_conduction_band_bottom_percent": {"O 2p": 85, "Zn 3d": 10, "Ba 5d": 3, "the rest": 2}, "shares_of_the_highest_filled_state_percent": {"O 2p": 99, "the rest": 1}, "shares_of_the_lowest_empty_state_percent": {"O 2p": 83, "Zn 3d": 11, "Ba 5d": 3, "the rest": 3}}, "ground_state": {"method": "r²SCAN", "program": "our DFT code", "energy_above_hull_meV_per_atom": 80, "magnetic_order": "antiferromagnetic"}, "notes_on_the_results": {"notes": ["The highest energy at which Ba 5p holds most of the states is −10.18 eV, and the next band begins 1.95 eV above that.", "The remaining notes are on the crystal's structure and ground state.", "The ground state's band edges weren't searched for again with spin–orbit coupling, so its gap with that may be too wide."]}, "run_times": {"this_property": ["Our DFT code, r²SCAN single point with density of states, 2 runs (40 atoms, 108 k-points, 600-point k-mesh for the density of states, spin-polarised): 6.1 to 7.7 min each on 16 vCPUs (AMD EPYC).", "Of these, the runs added for the analysis of the shells (methods run: r²SCAN) used 2.0 vCPU-hours.", "Of these, the runs added for the analysis of the band edges (methods run: r²SCAN) used 98 vCPU-minutes.", "A calculation may also rest on runs that weren't added for it."]}}